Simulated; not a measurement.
{"title": "A matched pair for the selective deposition of Al₂O₃: AlMe₂(OiPr), with Hacac as the inhibitor, on Cu(111) and on SiO₂", "precursor": "AlMe₂(OiPr) [isopropoxodimethylaluminium]", "inhibitor": "Hacac [acetylacetone (enol)]", "co-reactant": "H₂O [water]", "series": ["Selective deposition: each precursor, after Hacac [acetylacetone (enol)], on two surfaces. The first is bare Cu(111), and the second is amorphous SiO₂ with 4.1 OH per nm²", "Selective deposition: AlMe₂(OiPr) [isopropoxodimethylaluminium], after each inhibitor, on two surfaces. The first is bare Cu(111), and the second is amorphous SiO₂ with 4.1 OH per nm²"], "method": "Plane-wave PAW DFT, on periodic slabs. Learned potentials quenched any glass and proposed the poses and paths, and r²SCAN+rVV10 refined the lowest, so it gives the structures, bond lengths and charges. The other functionals' energies are single points on those structures, with hybrids only where the slab has a gap. A lower pose or path may exist, and only a few sorts of first reaction were searched. On a layer those were up to three sorts at what is left of the surface, and one attack on the inhibitor.", "known_errors": "Such calculations failed our test of whether they predict a measured selectivity. A kinetic rule, which we fixed beforehand, turned their energies into a call of growth on one surface, on the other, or with no selectivity. It was right for 22 of 50 published cases (44%), where always saying “no selectivity” is right for 25. Of the 25 selective cases it got 6 and had 3 backwards, and it called 9 of the other 25 selective. Where all the functionals agreed it was right for 19 of 38. On 24 further cases it got 11, as does that same guess. This tests the slabs, the energies and that rule together, and says nothing of any one energy's accuracy. The simpler comparisons of rates that are given here weren't tested themselves, and neither they nor the methods' agreement should be read as a forecast of whether or where a film grows. Each surface is one small, ideal patch, which is taken to stay as it is. A rate is that of the most reactive site that was found, however scarce, so a face with few such sites can seem as reactive as one with many. Steps, grain boundaries, dirt, later reactions, the precursor's decomposition in the gas and the growth of nuclei are left out, so a ratio of first steps' rates isn't a film's selectivity. This method's transition states missed our check against measurements: r²SCAN+rVV10 put 18 of 19, mostly of small molecules on silicon and metals, lower against the gas than experiments do, and was off by 0.38 eV on average (76% of their mean size, or 3.7 decades in a rate at 250 °C), and rev-vdW-DF2 by 0.30 eV (59%). A second check judged r²SCAN+rVV10's mean errors by pass marks that we fixed beforehand. Its measurements are mostly of small molecules, and its desorptions mostly of weakly bound ones, near 200 K. The 55 free-energy barriers to desorption from metals were 22% off, mostly too high, which passes, but is no better than guessing one value for all (rev-vdW-DF2 was 30% off, mostly too low, and misses). Without Au and Ag r²SCAN+rVV10's error is 32%, which would miss. The 31 on bare oxides and graphite were 18% off, which passes (rev-vdW-DF2 was 29% off, and misses). The 20 prefactors of desorption were 1.5 decades off, mostly too high, which only just passes, but is no better than guessing one value for all. The 16 free-energy barriers to a first reaction on metals were 26% off, mostly too low, which misses (rev-vdW-DF2 was 26% off, mostly too low, and misses). The 14 free-energy barriers to a layer's decomposition on metals were 51% off, mostly too high, which misses, and is no better than guessing one value for all (rev-vdW-DF2 was 50% off, and misses). The worst was four times too high, in a perfect layer that left its fragments no free site, and 3 more layers gave no value. The 10 chances that a precursor reacts at a collision were 4.2 decades off, too high in 8, which misses, and is no better than guessing one value for all (rev-vdW-DF2 was 4.0 decades off, too high in 8, and misses). About half of those references are our estimates from the dose that saturates a face, whereas the calculation is for its best site. The 12 chances that H₂ or CH₄ reacts at a collision with a metal were 1.6 decades off, too high in 12, which passes (rev-vdW-DF2 was 1.0 decades off, too high in 10, and passes). The 43 full layers' densities were 27% off, which misses. On metals the outcome was right for 42 of 43 molecules that react on heating, and 18 of 27 that leave whole, which misses. Another 5 of its slowest cases hadn't ended. No rate was checked for a precursor of Mo, Ru or Hf, on a native oxide, or for any precursor on a layer. The SiO₂ slab isn't in its lowest form. The values here count from the slab as it was prepared, unless they say otherwise.", "definitions": "Energies are electronic ones, in eV, with no zero-point term. A binding energy, a top and a reaction energy count from the surface and the molecule apart, and are negative where they lie lower. A reaction's top is its highest saddle, or what stands in for one, and its products may lie higher still. Its barrier is that top above the whole molecule's bound state, as it's given. No barrier was searched between that state and the gas or a path's start, so the desorption barrier is taken as the binding's size. A reaction's values are those of the site where its path was followed, and its product may lie lower at another. A table of the fastest reaction's rates takes each method's own fastest at each temperature. But on a layer each reaction's way in from the gas was followed too, and gives the top where it's the harder step. A layer's loss counts from the intact layer, with any co-reactant apart. It's that of one of the better-held molecules, so a weaker one may go sooner, and the last ones later. A method that has no value for it is given r²SCAN+rVV10's in the fates. Those and the uptakes are a freshly dosed layer's, before any co-reactant. A star marks what is bound to the surface, and ·H a molecule or ligand that has taken up a hydrogen.", "rates": {"about": "Rates are by transition-state theory, from each named method's energies on r²SCAN+rVV10's structures, with a value for each temperature. The spread is the range of the methods' logarithms. rev-vdW-DF2 and optB88-vdW are close kin, so their agreement shows little. Gases are ideal, with their translation, rigid rotation, symmetry number and spin. Calculated vibrations are r²SCAN+rVV10's harmonic ones, of the whole molecule and of the surface's light atoms that it engages. A small imaginary one counts as real, and any under 50 cm⁻¹ is raised to that. Estimated vibrations come from a rule of ours, which turns a gas's rigid motions into soft vibrations and is fitted to calculated ones, so their prefactors are only typical ones. On 919 calculated states, most of them outside that fit, it misses the free energy's thermal part by 12% on average (about 13-fold in a rate at 280 °C), and by far more with bulky ligands, so it's shifted to match a like calculated state where there is one. For a bulky precursor that is bonded or reacting on an insulator's layer, that shift instead comes from fits of ours to how tightly its structure is held, made on about 4,000 calculated states. With each face left out in turn, they miss those states' thermal part by 5% on average (about threefold in a rate at 250 °C). They're less sure in the most crowded states, and at a top that is no saddle. On a conductor's layer the same fits are used, and are less sure, since they were made on insulators. They're corrected there by half of their mean miss on the clean face, for that precursor or else for others. Every site is taken to cover 0.2 nm², to match the calculated one, to ignore its neighbours and to trap each molecule that strikes it while it's empty. Desorption follows from that by detailed balance. “At once” marks a constant over kT/h, about 10¹³ s⁻¹, where this theory fails and no spread is given. A reaction's rate is how fast an unreacted site is converted for good, if that were its only reaction. A product can fall back until its by-product leaves, or until a further step uses it up, which is assumed to take a second. Only the time that a site spends unreacted is counted, so a rate can exceed that step's. A reaction with no barrier, whose product lies below the bound molecule, is taken straight from the gas, with no wait as that molecule, so its rate is an upper limit. A layer's group that leaves as a molecule counts as lost only once it's in the gas. An H atom that splits off an arriving molecule on a metal is assumed not to return. The rate includes the wait for a molecule, so it can't exceed the collisions, and methods that all reach that limit may still differ on the barrier. Tunnelling, other conformers and a weakly bound molecule's free gliding are left out, so the spread isn't the whole error. These are single steps on an ideal face, and not rates of growth.", "celsius": [150, 250, 350], "pressures_Pa": {"precursor": 10, "inhibitor": 100, "co-reactant": 100}}, "surfaces": {"Cu(111)": {"is": "bare Cu(111)", "work_function_eV": {"r²SCAN+rVV10": 4.93}}, "SiO₂": {"is": "amorphous SiO₂ with 4.1 OH per nm²", "note": "This is one patch of 1.5 nm² of one glass, whose sites differ from each other and from other patches'. It has strained small rings, and hollows about 5 Å deep.", "its_form_here": "These are the values of another form of the surface, 0.02 eV below the prepared one in r²SCAN+rVV10, to which it relaxed once a molecule was taken off.", "slab's_band_edges_from_the_vacuum_eV": {"r²SCAN+rVV10": {"highest_filled": -7.92, "lowest_empty": -1.73}, "HSE06-D3(BJ)": {"highest_filled": -8.86, "lowest_empty": -1.55}}}}, "precursor_on_the_clean_surfaces": {"Cu(111)": {"cell": "0.88 nm², 64 atoms before the gas, 4×4 k-points and 540 eV", "whole_molecule": {"held_by": "1 bond between its O and the face's Cu and 3 bonds between its Al and the face's Cu", "shortest_distances_Å": {"its O to the face's Cu": 2.02, "its Al to the face's Cu": 2.65}, "its_most_stretched_bond": "Al–O, by 6%", "bader_charge_of_the_bound_molecule_e": 0.03, "binding_energy_eV": {"r²SCAN+rVV10": -1.56, "rev-vdW-DF2": -1.14, "optB88-vdW": -1.29, "spread": "0.42 eV (27%)"}, "vibrations": "calculated", "desorption": {"log10_prefactor_per_second_at_250_C": 18.3, "log10_rate_constant_per_second": {"r²SCAN+rVV10": [0.4, 3.8, 6.1], "rev-vdW-DF2": [5.3, 7.8, 9.5], "optB88-vdW": [3.6, 6.4, 8.3], "spread": [4.9, 4.0, 3.4]}}}, "fastest_reaction_by_r²SCAN+rVV10_at_250_C": {"equation": "AlMe₂(OiPr) → C₅H₁₂AlO* + H*, by C–H scission", "doubts": ["Some of these results are doubtful; see the notes after them."], "sort": "scission of one of its C–H bonds", "lengths_at_its_top_Å": {"C–H, parting": 1.71}, "bader_charge_of_the_gas's_atoms_at_its_end_e": 0.25, "reaction_energy_eV": {"r²SCAN+rVV10": -0.97, "rev-vdW-DF2": -0.57, "optB88-vdW": -0.64, "spread": "0.40 eV (41%)"}, "vibrations": "calculated", "log10_prefactor_per_second_at_250_C": 12.8, "notes_on_the_results": {"doubts": ["By r²SCAN+rVV10 at 250 °C its H could return within a second, so its rate holds only if that H is carried off."]}}, "other_reactions": [{"equation": "AlMe₂(OiPr) → AlMe(OiPr)* + Me*", "r²SCAN+rVV10": {"reaction_energy_eV": -1.48}, "notes_on_the_results": {"doubts": ["At 250 °C its product mostly falls back."]}}, {"equation": "AlMe₂(OiPr) → AlMe₂* + OiPr*", "r²SCAN+rVV10": {"reaction_energy_eV": -0.96}, "notes_on_the_results": {"doubts": ["At 250 °C its product mostly falls back."]}}]}, "SiO₂": {"whole_molecule": {"held_by": "1 bond between its Al and the face's O and 1 hydrogen bond between its O and the face's H", "shortest_distances_Å": {"its Al to the face's O": 1.99, "its O to the face's H": 1.37}, "its_most_stretched_bond": "Al–O, by 5%", "bader_charge_of_the_bound_molecule_e": 0.12, "binding_energy_eV": {"r²SCAN+rVV10": -1.82, "rev-vdW-DF2": -1.62, "optB88-vdW": -1.93, "HSE06-D3(BJ)": -1.81, "ωB97M-V": -1.75, "spread": "0.31 eV (17%)"}, "vibrations": "calculated", "desorption": {"log10_prefactor_per_second_at_250_C": 20.6, "log10_rate_constant_per_second": {"r²SCAN+rVV10": [-0.5, 3.6, 6.3], "rev-vdW-DF2": [2.0, 5.5, 7.9], "optB88-vdW": [-1.8, 2.5, 5.4], "HSE06-D3(BJ)": [-0.4, 3.6, 6.3], "ωB97M-V": [0.4, 4.2, 6.9], "spread": [3.8, 3.0, 2.5]}}}, "fastest_reaction_by_r²SCAN+rVV10_at_250_C": {"equation": "O–H* + AlMe₂(OiPr) → O–AlMe₂* + iPrOH", "doubts": ["Some of these results are doubtful; see the notes after them."], "sort": "exchange of its OiPr with the face's O–H", "reaction_energy_with_the_by_product_in_the_gas_eV": {"r²SCAN+rVV10": -1.16, "rev-vdW-DF2": -0.99, "optB88-vdW": -1.08, "HSE06-D3(BJ)": -1.17, "ωB97M-V": -1.14, "spread": "0.18 eV (16%)"}, "desorption_barrier_of_the_by_product_eV": {"r²SCAN+rVV10": 0.92, "rev-vdW-DF2": 0.85, "optB88-vdW": 0.93, "HSE06-D3(BJ)": 0.87, "ωB97M-V": 0.87, "spread": "0.08 eV (9%)"}, "vibrations": "calculated", "notes_on_the_results": {"doubts": ["No barrier was found on the path to its product, so its rate is an upper limit."]}}, "other_reactions": [{"equation": "O–H* + AlMe₂(OiPr) → O–AlMe(OiPr)* + CH₄", "r²SCAN+rVV10": {"reaction_energy_with_the_by_product_in_the_gas_eV": -3.22}}, {"equation": "AlMe₂(OiPr) → AlC₄H₁₀O* + CH₃*", "r²SCAN+rVV10": {"reaction_energy_eV": -2.13}}]}}, "inhibitor_on_the_clean_surfaces": {"Cu(111)": {"cell": "0.88 nm², 64 atoms before the gas, 4×4 k-points and 540 eV", "whole_molecule": {"held_by": "no bond or hydrogen bond, going by distances", "shortest_distances_Å": {"its O to the face's Cu": 2.33}, "bader_charge_of_the_bound_molecule_e": -0.06, "binding_energy_eV": {"r²SCAN+rVV10": -0.81, "rev-vdW-DF2": -0.54, "optB88-vdW": -0.69, "spread": "0.27 eV (33%)"}, "vibrations": "calculated", "desorption": {"log10_prefactor_per_second_at_250_C": 16.5, "log10_rate_constant_per_second": {"r²SCAN+rVV10": [7.9, 9.5, 10.6], "rev-vdW-DF2": [11.1, 12.2, 12.8], "optB88-vdW": [9.3, 10.7, 11.6], "spread": [3.2, 2.7, 2.2]}}}, "fastest_reaction_by_r²SCAN+rVV10_at_250_C": {"equation": "Hacac → acac* + H*, by O–H scission", "doubts": ["Some of these results are doubtful; see the notes after them."], "sort": "scission of its O–H bond", "lengths_at_its_top_Å": {"O–H, parting": 1.39}, "bader_charge_of_the_gas's_atoms_at_its_end_e": -1.04, "vibrations": "calculated", "log10_prefactor_per_second_at_250_C": 12.7, "notes_on_the_results": {"doubts": ["By r²SCAN+rVV10 at 250 °C its H could return within a second, so its rate holds only if that H is carried off.", "Its reaction energy is that of a lower form of the product, to which no way was calculated."]}}, "other_reactions": [{"equation": "Hacac → C₅H₇O₂* + H*, by C–H scission"}]}, "SiO₂": {"whole_molecule": {"held_by": "1 hydrogen bond between its O and the face's H", "shortest_distances_Å": {"its O to the face's H": 1.67}, "bader_charge_of_the_bound_molecule_e": 0.05, "binding_energy_eV": {"r²SCAN+rVV10": -1.15, "rev-vdW-DF2": -1.07, "optB88-vdW": -1.32, "HSE06-D3(BJ)": -1.18, "ωB97M-V": -1.15, "spread": "0.25 eV (22%)"}, "vibrations": "calculated", "desorption": {"log10_prefactor_per_second_at_250_C": 18.1, "log10_rate_constant_per_second": {"r²SCAN+rVV10": [5.5, 7.9, 9.5], "rev-vdW-DF2": [6.5, 8.7, 10.2], "optB88-vdW": [3.5, 6.3, 8.2], "HSE06-D3(BJ)": [5.1, 7.6, 9.3], "ωB97M-V": [5.5, 7.9, 9.6], "spread": [3.0, 2.4, 2.0]}}}, "fastest_reaction_by_r²SCAN+rVV10_at_250_C": {"equation": "OH* + Hacac → acac* + H₂O", "doubts": ["Some of these results are doubtful; see the notes after them."], "sort": "condensation of its O–H with the face's O–H group", "lengths_at_its_top_Å": {"O–H, parting": 1.37, "Si–O, parting": 1.82, "H–O, forming": 1.07, "Si–O, forming": 1.77}, "desorption_barrier_of_the_by_product_eV": {"r²SCAN+rVV10": 0.53, "rev-vdW-DF2": 0.36, "optB88-vdW": 0.45, "HSE06-D3(BJ)": 0.33, "ωB97M-V": 0.49, "spread": "0.20 eV (38%)"}, "vibrations": "calculated", "log10_prefactor_per_second_at_250_C": 11.8, "notes_on_the_results": {"doubts": ["A stretch of its way has no located saddle, and a higher one may lie there."]}}, "other_reactions": [{"equation": "Hacac → acac* + H*, by O–H scission, opening one of the face's Si–O bonds", "notes_on_the_results": {"doubts": ["At 250 °C its product mostly falls back."]}}]}}, "inhibitor_layers": {"Cu(111)": {"form": "a layer of C₅H₇O₂ from Hacac, held by O–Cu bonds (Hacac → C₅H₇O₂* + ½ H₂)", "molecules_in_the_cell": 4, "molecules_per_nm2": 2.7, "height_Å": 4.5, "bonds_to_the_face": {"O–Cu": {"for_each_molecule": 3.8, "mean_Å": 2.13}}, "share_of_the_face_hidden_from_above": 0.86, "widest_opening_from_above_Å": 1.4, "widest_opening_with_one_missing_Å": 4.9, "energy_of_adding_the_first_eV": {"r²SCAN+rVV10": -0.77, "rev-vdW-DF2": -0.24, "optB88-vdW": -0.4, "spread": "0.53 eV (69%)"}, "loss_by_H₂O": {"equation": "C₅H₇O₂* + H₂O → Hacac + OH*", "doubts": ["An estimate of a top's vibrations is raised by 0.13 eV at 500 K, which is the median excess of the calculated ones in like losses.", "Some of these results are doubtful; see the notes after them."], "reaction_energy_with_the_by_product_in_the_gas_eV": {"r²SCAN+rVV10": 0.63, "rev-vdW-DF2": 0.44, "optB88-vdW": 0.67, "spread": "0.23 eV (37%)"}, "vibrations": "calculated and estimated", "log10_rate_per_molecule_per_second": {"r²SCAN+rVV10": [-0.1, 1.2, 2.0], "rev-vdW-DF2": [1.9, 2.4, 2.6], "optB88-vdW": [-0.7, 0.8, 1.7], "spread": [2.6, 1.6, 0.9]}, "notes_on_the_results": {"doubts": ["A constrained structure stands in for its transition state, so its rate is rough.", "This is of H₂O's binding. The face has rearranged under the bound molecule, in that 2 of its Cu–O bonds parted. The binding includes that, and no barrier to it was searched for."]}}}, "SiO₂": {"doubts": ["Some of these results are doubtful; see the notes after them."], "molecules_in_the_cell": 1, "molecules_per_nm2": 0.7, "height_Å": 4.3, "bonds_to_the_face": {"O–Si": {"for_each_molecule": 2.0, "mean_Å": 1.82}}, "hydrogen_bonds": {"the face's O–H to its O": {"for_each_molecule": 1.0, "mean_Å": 1.97}}, "share_of_the_face_hidden_from_above": 0.24, "widest_opening_from_above_Å": 8.0, "face's_protons_left_in_the_cell": {"O–H": 7}, "energy_of_adding_the_first_eV": {"r²SCAN+rVV10": -1.19, "rev-vdW-DF2": -1.0, "optB88-vdW": -1.19, "HSE06-D3(BJ)": -1.16, "ωB97M-V": -1.25, "spread": "0.25 eV (21%)"}, "notes_on_the_results": {"doubts": ["By r²SCAN+rVV10 this form wouldn't be taken up in 100 s at 100 Pa and then stay for a second, between 100 and 300 °C, so the layer may not form.", "The layer that we call full hides 24% of the face, not counting the face's own groups, and has an opening 8.0 Å wide. One more molecule can be added, and only our criterion on its energy stops the layer there."]}}}, "precursor_on_a_full_layer": {"Cu(111)": {"cell": "1.48 nm², with 164 atoms in the slab and its layer, 2×2 k-points and a cutoff of 540 eV", "doubts": ["Some of these results are doubtful; see the notes after them."], "not_searched": ["The clean face's reaction AlMe₂(OiPr) → AlMe₂* + OiPr* wasn't searched here."], "whole_molecule": {"held_by": "bonding of its Al to an inhibitor's O", "shortest_distances_Å": {"its Al to an inhibitor's O": 1.84}, "height_of_its_Al_above_the_undisturbed_layer's_highest_heavy_atom_Å": 0.5, "bader_charge_of_the_bound_molecule_e": 0.09, "binding_energy_eV": {"r²SCAN+rVV10": -1.26, "rev-vdW-DF2": -1.12, "optB88-vdW": -1.4, "spread": "0.28 eV (22%)"}, "vibrations": "estimated", "desorption": {"log10_prefactor_per_second_at_250_C": 19.9, "log10_rate_constant_per_second": {"r²SCAN+rVV10": [5.9, 8.6, 10.4], "rev-vdW-DF2": [7.6, 10.0, 11.6], "optB88-vdW": [4.3, 7.3, 9.3], "spread": [3.3, 2.7, 2.3]}}}, "other_reactions": [{"equation": "AlMe₂(OiPr) → AlMe(OiPr)* + Me*", "doubts": ["Some of these results are doubtful; see the notes after them."], "r²SCAN+rVV10": {"reaction_energy_eV": -1.49}, "notes_on_the_results": {"doubts": ["At 250 °C its product mostly falls back.", "The search moved inhibitors by up to 2.4 Å across the face, and the energies include that. No barrier to those moves was calculated, so the layer may block more than this shows."]}}, {"equation": "AlMe₂(OiPr) → C₅H₁₂AlO* + H*, by C–H scission", "doubts": ["Some of these results are doubtful; see the notes after them."], "r²SCAN+rVV10": {"reaction_energy_eV": -1.23}, "notes_on_the_results": {"doubts": ["The search moved inhibitors by up to 3.8 Å across the face, and the energies include that. No barrier to those moves was calculated, so the layer may block more than this shows."]}}], "notes_on_the_results": {"doubts": ["The search moved inhibitors by up to 4.6 Å across the face, and the energies include that. No barrier to those moves was calculated, so the layer may block more than this shows."]}}, "SiO₂": "It wasn't calculated, since this layer isn't shown to stay at any of these temperatures, by any of the methods."}, "precursor_on_a_layer_with_one_molecule_missing": {"SiO₂": "It wasn't calculated, since this layer isn't shown to stay at any of these temperatures, by any of the methods."}, "comparison": {"about": "These are calculated steps on ideal slabs, and no forecast of whether or where a film grows, even where the methods agree. A rule that we built on such steps called 22 of 50 published cases of selective deposition rightly (44%), where always saying “no selectivity” gets 25. What follows comes from the same states as the rates above. The precursor's uptake is how often an empty site gains it for at least a second. Where the bound molecule stays that long, every collision is assumed to count, less any that a calculated saddle before that state turns back. Otherwise it's the collisions times the chance of its likeliest reaction that leaves its central atom there. It has a range where a product can fall back or carry that atom off, or where the whole molecule, if it ignored its neighbours, would fill most sites but leaves within a second, as the further step that uses that state up takes a second or no time. Where r²SCAN+rVV10 has a by-product leave within that second, its calculated exit is the further step, and gives no range. By our own criterion the inhibitor stays where a lone molecule takes the layer's form within 100 s at 100 Pa, and then can't return to the gas within a second. A form that loses an H to a metal, or an acidic one to a bare metallic nitride's N or a metal's adsorbed O (whose hop to the metal is assumed), stays instead unless it's over 0.2 eV uphill in free energy, with that H adsorbed or gone as H₂ at 0.1 Pa, and always where we lack the H's energy. The layer is then taken to be complete, unless heat removes one of its molecules, or takes one over the top of a scission on a metal (other than a β hydrogen's), within a second, which may only thin it, and the precursor then has no rate. Nor has it where a form that wouldn't last crosses such a top, or loses one of two fragments other than H, sooner than it returns to the gas. Otherwise, where no form stays the surface is taken to be clean, though a few molecules may still break there, and where only another form does, whose layer wasn't calculated, the precursor has no rate. A layer is full by our own cut-off on what a further molecule gains, and a missing molecule's site is as it was before the inhibitor came. Further bonds, cross-links and reactions of a molecule's leftover ligands are left out, and only a few sorts of loss were searched. A form that has given off a by-product is assumed not to return, though on a hydroxylated oxide it might, by taking a neighbouring OH's proton.", "the_inhibitor's_fate": {"Cu(111)": {"note": "These leave out its decomposition, which has no calculated rate.", "r²SCAN+rVV10": ["stays unless it decomposes", "stays unless it decomposes", "stays unless it decomposes"], "rev-vdW-DF2": ["doesn't stay", "doesn't stay", "doesn't stay"], "optB88-vdW": ["reacts too slowly to stay", "stays only if its by-product can't return", "doesn't stay"]}, "SiO₂": {"r²SCAN+rVV10": ["reacts too slowly to stay", "doesn't stay", "doesn't stay"], "rev-vdW-DF2": ["reacts too slowly to stay", "doesn't stay", "doesn't stay"], "optB88-vdW": ["reacts too slowly to stay", "doesn't stay", "doesn't stay"], "HSE06-D3(BJ)": ["reacts too slowly to stay", "doesn't stay", "doesn't stay"], "ωB97M-V": ["reacts too slowly to stay", "reacts too slowly to stay", "doesn't stay"]}}, "log10_of_the_precursor's_uptake_on_Cu(111)_over_that_on_SiO₂": {"without the inhibitor": {"r²SCAN+rVV10": [0.0, 0.0, 0.0], "rev-vdW-DF2": [-0.4, "-1.3 to -0.1", "-1.9 to -0.4"], "optB88-vdW": [-0.6, "-1.3 to -0.2"]}}, "at_250_C": {"the inhibitor": "By r²SCAN+rVV10, on Cu(111) the inhibitor stays unless it decomposes, and on SiO₂ it doesn't stay. On Cu(111) the layer's form lasts only if the H that it loses is carried off. On Cu(111) H₂O removes a better-held molecule of the layer in very roughly 10^-1 s (C₅H₇O₂* + H₂O → Hacac + OH*, +0.6 eV). What that leaves can differ from the calculated gap. On Cu(111) no rate is given for the layer's loss by heat. On SiO₂ the inhibitor would react in about 10^3.6 s, so a longer dose or a slightly lower barrier would leave some of it. By rev-vdW-DF2, on Cu(111) it doesn't stay.", "without the inhibitor": "By r²SCAN+rVV10, on Cu(111) the precursor is taken up by reacting (AlMe₂(OiPr) → C₅H₁₂AlO* + H*, by C–H scission), at about 10^4 s⁻¹. On Cu(111) that holds only if the H that it loses doesn't return. On SiO₂ the precursor is taken up by reacting (O–H* + AlMe₂(OiPr) → O–AlMe₂* + iPrOH), at about 10^4 s⁻¹. On SiO₂ DFT didn't search for a barrier on the way to that path's start, so the rate may be too high. Its calculated uptake is within tenfold on the two by r²SCAN+rVV10 and optB88-vdW, but left undecided between the two by rev-vdW-DF2. It's over 1 s⁻¹ on both by all 3 methods."}}, "run_times": {"about": "Measured hours of all the calculations that this pair draws on, most of which other records share. A card is a GPU.", "programs": ["dft", "dft", "PET-MAD-S 1.6.0", "simple-dftd3 1.7"], "r²SCAN+rVV10": {"core_hours": 1497.14}, "rev-vdW-DF2": {"core_hours": 187.93}, "optB88-vdW": {"core_hours": 171.55}, "HSE06-D3(BJ)": {"core_hours": 10.51, "card_hours": 0.08}, "ωB97M-V": {"core_hours": 27.67, "card_hours": 0.17}, "searches, and other runs": {"core_hours": 647.51, "card_hours": 0.3}}}